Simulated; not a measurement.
{"formula": "Na4CoPd3O8", "space_group": "C2/m", "property": "band gap", "method": {"name": "HSE06, without phonons or spin–orbit coupling", "program": "dft", "known_error": "In our tests on 44 magnetic insulators of 3d metals, HSE06 missed the measured gap, mostly an edge of absorption, by 0.7 eV on average, and was usually too wide."}, "notes": ["Whether the gap is direct is left open, since the calculated cell is nearly 2 copies of a smaller one, whose bands it folds together.", "HSE06 can hold up moments and open a false gap in a compound that is really a metal, as many with one d electron or a mixed valence are.", "The remaining notes are on the crystal's structure and ground state.", "r²SCAN+U can choose the wrong magnetic order, or give one to a crystal that really has none."], "caution": "The crystal's structure or ground state is in some doubt; see the notes after the results.", "structure": {"cell": {"a": 11.6, "b": 5.905, "c": 5.955, "beta": 116.06}, "sites": [["Na", "2a", 0, 0, 0], ["Na", "2b", 0, 0.5, 0], ["Na", "4f", 0.25, 0.25, 0.5], ["Co", "2c", 0, 0, 0.5], ["Pd", "2d", 0, 0.5, 0.5], ["Pd", "4e", 0.25, 0.25, 0], ["O", "4i", 0.1824, 0, 0.7431], ["O", "4i", 0.3098, 0, 0.2569], ["O", "8j", 0.0331, 0.2375, 0.3212]], "relaxed_in": "r²SCAN+U (U = 2.3 eV on Co)", "starting_structure": "a calculated one from the Alexandria database"}, "values": {"band_gap_eV": 1.55, "gap_type": null, "least_direct_gap_eV": null, "sizes_of_the_largest_moments_within_atomic_spheres_μB": {"Co": 1.15}}, "ground_state": {"method": "r²SCAN+U", "program": "dft", "energy_above_hull_meV_per_atom": 88, "band_gap_eV": 0.5, "magnetic_order": "ferromagnetic", "kind_of_order_is_decided_in_this_method": false}, "notes_on_the_results": {"notes": ["The remaining notes are on the crystal's structure and ground state.", "The magnetic order is undecided, since the lowest states are too close to rank with confidence.", "The gap depends on the order: in r²SCAN+U and on the same k-points, another state, with opposed spins and no net moment, has a gap that is 0.18 eV wider."]}, "run_times": {"this_property": ["HSE06 single point with band energies (16 atoms, 48 k-points, bands at 5 k-points, spin-polarised): 58 s on 16 vCPUs (Intel Xeon)."]}}